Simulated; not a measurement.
{"formula": "Fe2MoAl", "space_group": "Fm-3m", "property": "surface energy and work function", "of": {"face": "(1 1 0)", "termination": "Fe2MoAl, with Fe2MoAl at 2.10 Å beneath it as cut"}, "method": {"name": "r²SCAN on a slab", "program": "dft", "known_error": "In our r²SCAN tests on four faces of Fe and Ni, work functions were 0.25 to 1.0 eV too low, and Fe's mean surface energy matched measurement; other magnets' are untested."}, "notes": ["The slab was started in the crystal's magnetic order, and no other was tried at the face.", "The surface stress is rough: in our test on one face of a metal, it went from 0.8 to 1.9 N/m with the mesh and the thickness.", "The moments are sizes, for each element's outermost atoms, however deep those lie. Each is within a sphere whose radius is about 0.4 of its atom's shortest bond, so a change in that bond at the face changes the value by that alone.", "The cut breaks 16.2 Fe–Al (2.56 Å), 16.2 Fe–Fe (2.97 Å), 16.2 Fe–Mo (2.56 Å) and 16.2 Mo–Al (2.97 Å) bonds per nm², for the two new faces together.", "The slab is bare and stoichiometric. A learned potential (PET-OMat) chose its cut and starting positions, from which r²SCAN relaxed it. A reconstruction may have been missed, and no other thickness was tried.", "The remaining notes are on the crystal's structure and ground state.", "r²SCAN puts the magnetic metals Cr, Fe and Co too low in energy beside many of their compounds, so one that has been made can seem unstable, most of all where that element is among its competing phases.", "r²SCAN can give a metal moments that are too large, or that the real one lacks, and can choose the wrong order."], "caution": "The crystal's structure or ground state is in some doubt; see the notes after the results.", "structure": {"cell": {"a": 5.921}, "sites": [["Fe", "8c", 0.25, 0.25, 0.25], ["Mo", "4a", 0, 0, 0], ["Al", "4b", 0.5, 0.5, 0.5]], "relaxed_in": "r²SCAN", "starting_structure": "a calculated one from the Materials Project", "slab": {"atoms": 24, "thickness_A": 12.6, "surface_cell": {"a": 4.21, "b": 5.86, "gamma": 90.0}}}, "values": {"surface_energy_J_per_m2": 2.27, "work_function_eV": 4.72, "tensile_surface_stress_averaged_over_directions_N_per_m": 2.0, "outer_atoms_move_out_from_slab_middle_A": {"Fe": 0.03, "Al": 0.05, "Mo": -0.12}, "moment_within_spheres_of_topmost_atoms_μB": {"Fe": 2.71}, "their_moment_within_spheres_in_the_crystal_μB": {"Fe": 2.23}}, "ground_state": {"method": "r²SCAN", "program": "dft", "energy_above_hull_meV_per_atom": 99, "magnetic_order": "antiferromagnetic"}, "notes_on_the_results": {"notes": ["The remaining notes are on the crystal's structure and ground state.", "In its magnetic order, a distortion strains the crystal by up to 1.0%, which is averaged out in the structure that is given."]}, "run_times": {"this_property": ["The learned potential PET-OMat, first guess at the structure, which DFT may not use (8 atoms): 8 s on 4 vCPUs (Intel Xeon).", "The learned potential PET-OMat, screening and relaxations of candidate slabs, 3 runs (at most 96 atoms): from 34 s (1 face) to 1.8 min (7 faces) on 16 vCPUs (AMD EPYC), summing to 3.0 min.", "r²SCAN relaxation in a fixed cell (24 atoms, 63 k-points, spin-polarised, cell with vacuum, 5 steps): 4 s on one H100 GPU.", "r²SCAN relaxation in a fixed cell, 5 runs (spin-polarised, cell with vacuum): from 23 s (16 atoms, 81 k-points, 5 steps) to 2.1 min (48 atoms, 27 k-points, 6 steps) on 16 vCPUs (AMD EPYC), summing to 5.8 min.", "r²SCAN single point, 4 runs (spin-polarised): from 48 s (8 atoms, 2,080 k-points) to 3.8 min (24 atoms, 104 k-points, cell with vacuum) on 4 vCPUs, summing to 9.5 min.", "r²SCAN single point, 7 runs (spin-polarised): from 14 s (8 atoms, 2,028 k-points) to 2.2 min (48 atoms, 52 k-points, cell with vacuum) on 16 vCPUs (AMD EPYC), summing to 7.3 min.", "Together these used 4.9 vCPU-hours and 4 s of an H100.", "These runs were for 6 cuts of its faces together."]}}